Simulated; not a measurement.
{"formula": "K2YAcTe4", "space_group": "P2/m", "property": "refractive index and optical absorption", "method": {"name": "r²SCAN+rVV10 by independent particles, moved to HSE06's gap, without excitons, local fields, phonons or spin–orbit coupling", "program": "dft", "known_error": "In our tests on 54 crystals with direct gaps over 1.2 eV, it missed the refractive index measured below the gap by 3% on average, while Abbe numbers were about a quarter too high, and absorption near the edge was often only half the measured."}, "notes": ["If p, d or f levels of Te form a band edge, spin–orbit coupling mixes them, which can brighten a weak or forbidden transition, though not one that parity forbids, and can shrink the spread between polarisations.", "The onsets share the error of HSE06's gap. In our tests on 150 semiconductors to which it gave 1 to 4 eV, HSE06 missed the measured gap by 0.3 eV on average, and was up to about 1 eV too narrow in ionic ones.", "The remaining notes are on the crystal's structure and ground state.", "The gap in r²SCAN+rVV10 is typically 20 to 30% too narrow, by our tests.", "With spin–orbit coupling a gap in r²SCAN+rVV10 is usually too narrow, so it needn't be nearer the real one than the gap without."], "caution": "Some of these results are doubtful; see the notes after them.", "structure": {"cell": {"a": 8.061, "b": 4.641, "c": 8.542, "beta": 108.22}, "sites": [["K", "1a", 0, 0, 0], ["K", "1e", 0.5, 0.5, 0], ["Y", "1f", 0, 0.5, 0.5], ["Ac", "1g", 0.5, 0, 0.5], ["Te", "2m", 0.2226, 0, 0.7146], ["Te", "2n", 0.2417, 0.5, 0.2765]], "relaxed_in": "r²SCAN+rVV10", "starting_structure": "a calculated one from the Alexandria database"}, "values": {"refractive_index_at_long_wavelengths": 2.41, "electronic_permittivity": 5.82, "refractive_index_at_589_nm": 2.67, "refractive_index_at_589_nm_by_polarisation": {"perpendicular to the ab plane": 2.51, "along b": 2.73, "along a": 2.75}, "birefringence_at_long_wavelengths": 0.145, "birefringence_at_589_nm": 0.247, "abbe_number": null, "onset_of_direct_absorption_at_1_per_μm_eV": 2.73, "onset_above_band_gap_eV": 0.55, "onset_of_direct_absorption_at_10_per_μm_eV": 2.98, "direct_absorption_at_589_nm_per_μm": 0, "efficiency_of_an_ideal_solar_cell_0.5_μm_thick_by_direct_absorption_percent": 6.8}, "ground_state": {"method": "r²SCAN+rVV10", "program": "dft", "energy_above_hull_meV_per_atom": 18, "magnetic_order": "none"}, "notes_on_the_results": {"notes": ["Every transition is moved up by 0.37 eV, which makes the least direct gap 2.21 eV, as in HSE06. The band gap in HSE06 is 2.19 eV, and without phonons nothing is absorbed between the two.", "The transition across r²SCAN+rVV10's least direct gap, at Γ, is forbidden or nearly so: its Kane energy 2|p|²/m is under 0.01 eV. The first transition at that point whose mean Kane energy is 1 eV or more lies 0.78 eV higher.", "Direct absorption that is under 1 per μm, but can still matter in a thick piece, begins at the least direct gap of 2.21 eV.", "Some polarisation reaches 1 per μm at 2.68 eV, and at 2.88 eV all of them do, a spread of 0.20 eV. The first polarisation lies along b and the last perpendicular to the ab plane, 90° apart.", "Up to 9 eV, the mean ε₂, smoothed by 0.1 eV, has peaks of 8.9 at 3.4 eV and 9.3 at 5.9 eV.", "The mean index rises by 0.2963 from 656 to 486 nm, for an Abbe number of 5.6, which doesn't count, since the crystal absorbs at or near those wavelengths.", "Sunlight (AM1.5G) offers 10.9 mA/cm² above the band gap of 2.19 eV, of which a film 500 nm thick on a mirror, with no reflection at its front, absorbs 4.0. With only the radiative loss of a perfect absorber with that gap, a film's efficiency would be 6.8%.", "Spin–orbit coupling, which is left out, narrows the least direct gap by 0.31 eV, and may move the onsets by as much. The absorption at 589 nm could then be much stronger. A solar cell's efficiency could be far from this one."]}, "run_times": {"this_property": ["HSE06 single point with band energies (8 atoms, 45 k-points, bands at 6 k-points): 14 s on 32 vCPUs (Intel Xeon).", "r²SCAN+rVV10 single point with independent-particle optics, 2 runs (8 atoms, 54 k-points): 55 s (1 k-point for the optics, 35 empty bands) and 17 min (69 empty bands, k·p interpolation between the k-points) on 4 vCPUs (Intel Xeon).", "Together these used 80 vCPU-minutes."]}}